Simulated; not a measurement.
{"formula": "Mg2Si", "space_group": "Fm-3m", "property": "the elastic constants, and the bulk, shear and Young's moduli", "method": {"name": "small strains, starting from the crystal as relaxed in vdW-DF-cx", "program": "VASP 6.6.1", "run_in": "vdW-DF-cx", "as_run": ["VASP strained the relaxed crystal, in vdW-DF-cx."], "in_general": "The cell is strained slightly along each independent direction, its atoms are relaxed, and the elastic constants are read from the stresses, in the ground state's own method and magnetic order. The moduli are Hill's means for a dense polycrystal at 0 K. They say how a perfect crystal gives at first, and nothing of when it yields or breaks. Our DFT code, VASP or ABINIT gives the forces and stresses, and our own scripts fit the constants to them. Outside our DFT code they also relax the atoms, and they correct VASP's stress for its cutoff."}, "notes": ["VASP strained the relaxed crystal, in vdW-DF-cx."], "structure": {"cell": {"a": 6.351}, "sites": [["Mg", "8c", 0.25, 0.25, 0.25], ["Si", "4a", 0, 0, 0]], "relaxed_in": "vdW-DF-cx", "starting_structure": "a measured one from the Crystallography Open Database"}, "values": {"bulk_modulus_in_GPa": 54, "shear_modulus_in_GPa": 46, "Young's_modulus_in_GPa": 108}, "notes_on_the_results": {"notes": ["Elastic constants in GPa (atoms relaxed under strains of about 1%): C₁₁ = 117, C₁₂ = 22.9, C₄₄ = 45.6.", "A polycrystal, by Hill's mean: bulk modulus 54.2 GPa, shear modulus 46.1 GPa, Young's modulus 108 GPa, Poisson's ratio 0.17."]}, "run_times": {"this_calculation": ["The learned potential PET-OMat, finite-difference Hessian to precondition DFT's relaxation, 2 runs (3 atoms): 11 s each on 4 vCPUs (AMD EPYC).", "VASP, vdW-DF-cx relaxation in a fixed cell for the elastic constants, 2 runs (3 atoms, 17×17×17 k-mesh, 2 steps): 2.7 to 3.2 min each on 16 vCPUs (Intel Xeon).", "Together these used 95 vCPU-minutes."]}}